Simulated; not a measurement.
{"formula": "LiSrScS3", "space_group": "P2_1/m", "property": "relaxed structure and formation energy", "method": {"name": "r²SCAN", "program": "dft", "known_error": "On compounds other than oxides and halides in our tests, it missed measured formation enthalpies by 0.06 eV per atom and volumes by 1.6% on average. Its competing phases and elements may have used any of our builds. Put on one zero, their energies agreed within 0.13 meV per atom in nine of ten, but about one magnetic run in fifty ended in another state."}, "notes": ["A learned potential took the relaxation's first steps, and DFT finished it. No distortion of lower symmetry was looked for, except any that an order of spins or orbitals brings, so the crystal may be unstable against one.", "The hull is built from a list of measured and predicted phases of these elements, in the same method. Most of those were relaxed by a learned potential and then loosely by DFT, which in a few left the potential's cell as it was.", "In our tests the cohesive energies of 22 transition metals missed by 0.4 eV per atom on average, and a compound carries its elements' errors in proportion.", "A label such as S1 counts that element's sites, in the structure's order.", "Our list of phases has no other structure of this formula, so none was compared.", "The gap in r²SCAN is typically 20 to 30% too narrow, by our tests."], "structure": {"cell": {"a": 7.999, "b": 3.876, "c": 8.516, "beta": 105.54}, "sites": [["Li", "2e", 0.088, 0.25, 0.0914], ["Sr", "2e", 0.2012, 0.25, 0.743], ["Sc", "2e", 0.6721, 0.25, 0.6583], ["S", "2e", 0.1153, 0.25, 0.369], ["S", "2e", 0.5495, 0.25, 0.3424], ["S", "2e", 0.7779, 0.25, 0.9726]], "relaxed_in": "r²SCAN", "before_relaxation": {"source": "a calculated one from the Open Quantum Materials Database", "space_group": "P2_1/m", "cell": {"a": 7.99, "b": 3.875, "c": 8.505, "beta": 105.61}, "sites": [["Li", "2e", 0.0878, 0.25, 0.0912], ["Sr", "2e", 0.2007, 0.25, 0.7434], ["Sc", "2e", 0.6719, 0.25, 0.6582], ["S", "2e", 0.115, 0.25, 0.3697], ["S", "2e", 0.5496, 0.25, 0.3412], ["S", "2e", 0.7764, 0.25, 0.9733]]}}, "values": {"formation_energy_eV_per_atom": -2.106, "energy_above_hull_meV_per_atom": 64, "cohesive_energy_eV_per_atom": 4.82, "band_gap_eV": 1.77, "gap_is_direct": false, "least_direct_gap_eV": 1.8, "density_g_per_cm3": 3.08, "volume_Å3_per_atom": 21.19, "magnetic_order": "none", "dimensions_of_bonding": 3, "is_polar": false, "nearest_neighbours_Å": {"Li–S": 2.32, "Sc–S": 2.58, "Sr–S": 3.01}, "neighbours": {"Li": "4 S (1 at 2.32, 2 at 2.35 and 1 at 2.42 Å) [LiS₄ tetrahedron, angles 103 to 113°]", "Sr": "7 S (2 at 3.01, 3 at 3.07 and 2 at 3.13 Å)", "Sc": "6 S (1 at 2.58, 1 at 2.60 and 4 at 2.63 Å) [ScS₆ octahedron, angles 85 to 95°]", "S1": "1 Li at 2.32 Å, 2 Sc at 2.63 Å and 3 Sr (1 at 3.07 and 2 at 3.13 Å)", "S2": "3 Sc (1 at 2.60 and 2 at 2.63 Å) and 2 Sr at 3.01 Å", "S3": "3 Li (2 at 2.35 and 1 at 2.42 Å), 1 Sc at 2.58 Å and 2 Sr at 3.07 Å"}, "shortest_distances_of_other_pairs_Å": {"Li–Li": 2.64, "Li–Sc": 3.13, "Li–Sr": 3.33, "Sc–Sc": 3.82, "Sr–Sr": 3.88}, "lowest_mixture_of_other_formulas": [{"formula": "LiScS2", "space_group": "R-3m", "share_of_atoms": 0.667, "formation_energy_eV_per_atom": -2.023, "structure_is_from": "the Materials Project"}, {"formula": "SrS", "space_group": "Fm-3m", "share_of_atoms": 0.333, "formation_energy_eV_per_atom": -2.464, "structure_is_from": "the Materials Project"}], "energy_above_that_mixture_meV_per_atom": 64}, "notes_on_the_results": {"notes": ["Through its 4 S, Li shares edges with 2 Li, 3 Sr and 2 Sc, and corners with 2 Li (Li–S–Li 111°), 3 Sr and 1 Sc. Through its 7 S, Sr shares faces with 2 Sr, edges with 3 Li, 2 Sr and 4 Sc, and corners with 3 Li and 6 Sc. Through its 6 S, Sc shares edges with 2 Li, 4 Sr and 4 Sc, and corners with 1 Li and 6 Sr.", "The formation energy is relative to bcc Li, fcc Sr (ferromagnetic in r²SCAN, unlike the real metal; the moments lower that metal by about 8 meV per Sr atom), hcp Sc (ferromagnetic in r²SCAN, unlike the real metal; the moments lower that metal by about 40 meV per Sc atom) and orthorhombic S₈.", "No moments survive from a start with parallel spins.", "The band gap is indirect, from the zone-boundary point k = (0.5, 0, −0.5) to Γ. The least direct gap lies at Γ. Here k is in the reciprocal axes of the conventional cell."]}, "run_times": {"relaxation_and_ground_state": ["The learned potential PET-MAD, first guess at the structure, which DFT may not use (12 atoms): 11 s on 4 vCPUs (AMD EPYC).", "r²SCAN single point, 2 runs (12 atoms): 6 s (36 k-points, spin-polarised) and 11 s (150 k-points) on 4 vCPUs (AMD EPYC).", "r²SCAN relaxation (12 atoms, 36 k-points, 5 steps): 7 s on 4 vCPUs (AMD EPYC).", "r²SCAN single point with band energies (12 atoms, 36 k-points, bands at 101 k-points): 4 s on 16 vCPUs (AMD EPYC).", "r²SCAN single point with band energies (12 atoms, 36 k-points, bands at 30 k-points): 7 s on 4 vCPUs (AMD EPYC).", "Together these used 3.9 vCPU-minutes."]}}